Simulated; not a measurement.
{"formula": "Sc4As3P", "space_group": "Cmmm", "property": "band gap", "method": {"name": "HSE06, without phonons or spin–orbit coupling", "program": "dft", "known_error": "In our tests HSE06 closed several narrow gaps, of up to 0.3 eV, and an optical one of 0.75 eV. A zero can also be false where the real crystal has a lower symmetry."}, "structure": {"cell": {"a": 7.685, "b": 10.874, "c": 3.844}, "sites": [["Sc", "4g", 0.245, 0, 0], ["Sc", "4j", 0, 0.2475, 0.5], ["As", "2c", 0.5, 0, 0.5], ["As", "4e", 0.25, 0.25, 0], ["P", "2d", 0, 0, 0.5]], "relaxed_in": "r²SCAN", "starting_structure": "a calculated one from the Alexandria database"}, "values": {"band_gap_eV": 0.0}, "ground_state": {"method": "r²SCAN", "program": "dft", "energy_above_hull_meV_per_atom": 4, "band_gap_eV": 0.0, "magnetic_order": "none"}, "run_times": {"this_property": ["HSE06 single point with band energies (8 atoms, 96 k-points, bands at 4 k-points): 85 s on 16 vCPUs (AMD EPYC)."]}}